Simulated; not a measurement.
{"formula": "Pt2IrO6", "space_group": "C2/m", "property": "electric field gradients and quadrupole couplings", "method": {"name": "r²SCAN+rVV10", "program": "dft", "known_error": "These runs use the DFT code's usual PAW data, as the ground state did."}, "notes": ["The gradients are for atoms at rest. Vzz is the tensor's principal value of largest size. A coupling is the size of eQVzz/h, for the isotope's tabulated quadrupole moment Q (Stone, IAEA, INDC(NDS)-0833, 2021). A site's number counts its element's sites in the structure's order.", "Spin–orbit coupling is left out, which can move the gradients at and beside Pt and Ir. In our tests it moved some heavy elements' by next to nothing, and Bi's in Bi₂Se₃ by over half.", "The gradients are those of the magnetic state, whose order, uneven filling of the orbitals or slight distortion can give a site a gradient or an asymmetry that the structure's symmetry forbids. Where it makes a site's atoms differ, the largest is given. An NQR line leaves out the hyperfine field of that order, which would split it.", "The gradient at Ir depends on how its open d shell is filled, which spin–orbit coupling, left out here, can change. In our tests on four salts of Fe with nearly degenerate d orbitals, the splittings were mostly 1.6 to 3 times too large.", "The remaining notes are on the crystal's structure and ground state.", "Without a U, the gap in r²SCAN+rVV10 of a compound with moments on an open d shell can be several times too narrow.", "The magnetic orders were compared without spin–orbit coupling, which is strong on Ir, and can change which is lowest.", "r²SCAN+rVV10 can choose the wrong magnetic order, or give one to a crystal that really has none."], "structure": {"cell": {"a": 12.283, "b": 3.119, "c": 5.494, "beta": 91.63}, "sites": [["Pt", "4i", 0.3332, 0, 0.6662], ["Ir", "2a", 0, 0, 0], ["O", "4i", 0.1602, 0, 0.0993], ["O", "4i", 0.1722, 0, 0.5703], ["O", "4i", 0.492, 0, 0.7689]], "relaxed_in": "r²SCAN+rVV10", "starting_structure": "a calculated one from the Alexandria database"}, "values": {"sites": {"Pt": {"Vzz_1e21_V_per_m2": null}, "Ir": {"Vzz_1e21_V_per_m2": 35.0, "asymmetry": 0.2, "Vzz_axis": "at 63° to its shortest bond (to O)", "isotope": "191Ir", "quadrupole_coupling_size_MHz": 690, "highest_NQR_line_MHz": 347}, "O1": {"Vzz_1e21_V_per_m2": -7.56, "asymmetry": 0.3, "isotope": "17O", "quadrupole_coupling_size_MHz": 4.68, "highest_NQR_line_MHz": 1.38}, "O2": {"Vzz_1e21_V_per_m2": -7.69, "asymmetry": 0.02, "isotope": "17O", "quadrupole_coupling_size_MHz": 4.76, "highest_NQR_line_MHz": 1.43}, "O3": {"Vzz_1e21_V_per_m2": -6.14, "asymmetry": 0.51, "isotope": "17O", "quadrupole_coupling_size_MHz": 3.8, "highest_NQR_line_MHz": 1.09}}}, "ground_state": {"method": "r²SCAN+rVV10", "program": "dft", "energy_above_hull_meV_per_atom": 161, "magnetic_order": "antiferromagnetic"}, "notes_on_the_results": {"notes": ["In 10²¹ V/m², Vzz comes out as +1.55 (asymmetry 0.22) at Pt. That isn't given as a value, since it's what is left of large parts that cancel, on which our codes have disagreed.", "By Löwdin's projections in the DFT code, Ir's d orbitals hold 7.02 electrons, and dxy + dx²−y² − (dxz + dyz)/2 − dz² is +0.01, with z along the axis of Vzz. These counts move charge from anions to cations, so they compare only between sites with like neighbours, and to about 0.03 electron. A positive imbalance makes Vzz more positive, but uneven p orbitals, which aren't counted, often outweigh it.", "The gradient at Ir is less sure than the known error says.", "The remaining notes are on the crystal's structure and ground state.", "We don't give the band gap with spin–orbit coupling, which is in doubt."]}, "run_times": {"this_property": ["r²SCAN+rVV10 single point with electric field gradients (18 atoms, 480 k-points, spin-polarised): 87 s on 16 vCPUs (Intel Xeon).", "r²SCAN+rVV10 single point (18 atoms, 480 k-points, spin-polarised): 93 s on 16 vCPUs (AMD EPYC).", "Together these used 48 vCPU-minutes."]}}